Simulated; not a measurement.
{"conductor": "Ni2Al3 (D513)", "space_group": "P-3m1 (164)", "shape": "a free-standing wire along [2-1-10]", "atoms_in_the_bare_cut's_repeat": "Al10Ni7", "nominal_diameter_nm_at_r²SCAN's_lattice": 0.85, "series": ["The wires of Ni2Al3 (D513) along [2-1-10]", "Conductors' bare wires of about 0.8 nm in diameter"], "about": "The ballistic conductance counts the channels that are open along the current, with the atoms at rest. It's the most that this perfect periodic structure could pass, with ideal contacts, and isn't a resistivity: a real line conducts far less once it's longer than a mean free path, and roughness can scatter its surface's states most.", "method": "Plane-wave PAW DFT in VASP, in r²SCAN, PBEsol and RPBE, at 450 eV, with the datasets Al and Ni, about 11 Å of vacuum and no dipole correction. The structure is r²SCAN's, and in PBEsol and RPBE it's scaled evenly to that method's own bulk volume, without being relaxed again. The self-consistent run, which gives the work function, has a Gaussian smearing of 0.06 eV, and k-points that span 60 Å or more. In its fixed potential we took the bands and their slopes at 44 k-points in r²SCAN, on a mesh that is 3 times as fine near the Fermi level. Our own script then continued each level linearly across its cell of that mesh, found the chemical potential at 300 K, and averaged the number of open channels over the electrons' energies. The bulk's values are calculated likewise, along the same direction. The nominal diameter and cross-section are those of a cylinder that holds the conductor's atoms at the bulk's mean volume for an atom. The excess energy is at 0 K, over as much of the bulk crystal as its atoms make, with the rest as Ni metal. That is a lower bound, as the conductor may form a richer compound before it can stand beside that element. 1 fΩ m² is 10⁻¹⁵ Ω m², and one quantum is 77.5 µS.", "structure_found_by": "Of the round cuts of about this diameter through the crystal, we took the one that breaks the fewest bonds for its girth and keeps near the formula, by a count of bonds and not by DFT. It keeps r²SCAN's bulk lattice along its axis, in the shortest repeat. PBEsol relaxed all its atoms, both as cut and from a shaken start with no symmetry. The shaken one ended no lower, to within 6 meV, so r²SCAN then relaxed the other. Longer repeats and other packings weren't searched, so it needn't be the lowest form, and a real wire might reconstruct or break up. r²SCAN's relaxation has 0.1 eV of smearing, and k-points that span 80 Å or more. With those it also tried a start with parallel moments and one with mixed signs. No moment of 0.1 μB stayed that lowers the cell by 3 meV, so the final runs start with no spin. r²SCAN was also searched again with its final run's settings, from parallel and mixed moments, and the lowest settled state is taken if it's over 3 meV lower, in that method alone and with no further relaxation.", "tests": "Our sums gave free electrons' exact conductance within 1% in one, two and three dimensions, but they can miscount at a node or a small gap, usually upwards, unless the mesh there is very fine. Several metals' bulk conductances are within about 1% of those that a second code, our DFT code, gave by another method, and CoSi's and CuAl2's within 3%. A finer mesh moved most tested bulks' by at most about 1%. In six wires, of Cu, Ru, Mo, NiAl, CoSi and NbAs, a cutoff of 600 eV, 5 Å more vacuum or denser k-points in the self-consistent run moved r²SCAN's conductance by at most 1.3%, its excess energy by 0.2% and its work function by 0.09 eV (2%). Two other settings matter more. ", "lab_check": "The conductance hasn't been checked against measurements. The work functions missed our check, on 24 clean faces of ten elements, in films of 1.5 nm or more, against Derry, Kern and Worth's recommended values (as arXiv:1902.07811 quotes them). On average r²SCAN's were 0.28 eV (5.9%) off, PBEsol's 0.20 eV (4.2%) and RPBE's 0.41 eV (8.7%), mostly too low, where our mark was 5%. Their changes between faces were 38 to 43% off, against a mark of 35%, though about 89% had the right sign.", "results": {"r²SCAN": {"ballistic_conductance_along": {"[2-1-10]": {"in_quanta_of_2e2_over_h": 3.14, "per_area_of_the_cross_section_per_fOhm_m2": 0.424, "the_bulk's_per_fOhm_m2": 0.569, "over_the_bulk's": 0.745, "quanta_with_the_chemical_potential_shifted_by_eV": {"-0.2": 3.63, "-0.1": 3.34, "+0.1": 3.63, "+0.2": 4.49}}}, "the_bulk's_density_of_states": 0.245, "work_function_eV": 4.16, "excess_energy_eV_per_atom": 0.867, "excess_energy_per_nominal_surface_J_m2": 2.2}, "PBEsol": {"lengths_scaled_by": 1.0001, "ballistic_conductance_along": {"[2-1-10]": {"in_quanta_of_2e2_over_h": 3.49, "per_area_of_the_cross_section_per_fOhm_m2": 0.472, "the_bulk's_per_fOhm_m2": 0.596, "over_the_bulk's": 0.792, "quanta_with_the_chemical_potential_shifted_by_eV": {"-0.2": 3.57, "-0.1": 3.37, "+0.1": 4.69, "+0.2": 5.07}, "conductivity_over_the_bulk's_if_all_states_had_one_lifetime": 0.297}}, "density_of_states_at_the_chemical_potential_per_eV_and_atom_of_the_conductor": 0.639, "the_bulk's_density_of_states": 0.273, "work_function_eV": 4.16, "excess_energy_eV_per_atom": 0.867, "excess_energy_per_nominal_surface_J_m2": 2.2}, "RPBE": {"lengths_scaled_by": 1.017, "ballistic_conductance_along": {"[2-1-10]": {"in_quanta_of_2e2_over_h": 3.66, "per_area_of_the_cross_section_per_fOhm_m2": 0.478, "the_bulk's_per_fOhm_m2": 0.576, "over_the_bulk's": 0.83, "quanta_with_the_chemical_potential_shifted_by_eV": {"-0.2": 3.53, "-0.1": 3.31, "+0.1": 5.16, "+0.2": 4.85}, "conductivity_over_the_bulk's_if_all_states_had_one_lifetime": 0.33}}, "density_of_states_at_the_chemical_potential_per_eV_and_atom_of_the_conductor": 0.7, "the_bulk's_density_of_states": 0.286, "work_function_eV": 4.03, "excess_energy_eV_per_atom": 0.731, "excess_energy_per_nominal_surface_J_m2": 1.79}}, "agreement_on_the_conductance_per_area": {"[2-1-10]": {"range_across_methods_as_percent_of_their_mean": 12, "it_is": "below the bulk's in every method"}}, "inside_the_wire": {"about": "In r²SCAN. The shares of the conductance along [2-1-10] weigh each state by its projections on the atoms' spheres, which favour d orbitals.", "a_bond_joins_atoms_of_the_ideal_cut_within_A": 2.91, "percent_of_the_bulk's_bonds_lost": 28, "mean_change_in_a_bond's_length_percent": -1.1, "widest_distance_across_between_nuclei_A": 7.7, "percent_of_atoms_that_lost_a_bond": 82, "percent_of_the_conductance_on_those": 83}, "structure_in_r²SCAN": {"repeat_A": [[4.0005, 0.0, 0.0]], "currents'_directions": {"[2-1-10]": [1.0, 0.0, 0.0]}, "atoms_A": [["Al", 2.0, 6.001, 8.641], ["Ni", 2.0, 3.725, 7.76], ["Al", 0.0, 4.9, 7.076], ["Al", 2.0, 3.753, 10.129], ["Al", 0.0, 2.638, 8.71], ["Ni", 0.0, 7.242, 7.67], ["Ni", 2.0, 6.16, 6.192], ["Al", 0.0, 7.026, 10.06], ["Ni", 2.0, 6.053, 11.024], ["Al", 0.0, 5.141, 12.003], ["Ni", 0.0, 2.655, 6.351], ["Ni", 0.0, 2.943, 11.1], ["Al", 2.0, 3.932, 5.355], ["Al", 2.0, 8.347, 7.316], ["Al", 2.0, 1.544, 6.497], ["Al", 0.0, 6.856, 5.261], ["Ni", 2.0, 3.958, 12.399]]}, "run_times": ["r²SCAN relaxation of a bulk crystal, in VASP, 4 runs (1 to 5 atoms): 54 to 247 s each on 16 vCPUs (AMD EPYC, Intel Xeon).", "r²SCAN bands of a bulk crystal, in VASP (5 atoms): 416 s on 32 vCPUs (AMD EPYC).", "PBEsol relaxation of a bulk crystal, in VASP, 4 runs (1 to 5 atoms): 11 to 65 s each on 16 vCPUs (AMD EPYC, Intel Xeon).", "PBEsol bands of a bulk crystal, in VASP (5 atoms): 139 s on 32 vCPUs (AMD EPYC).", "RPBE relaxation of a bulk crystal, in VASP, 4 runs (1 to 5 atoms): 16 to 54 s each on 16 vCPUs (AMD EPYC, Intel Xeon).", "RPBE bands of a bulk crystal, in VASP (5 atoms): 192 s on 32 vCPUs (AMD EPYC).", "PBEsol relaxation of a wire, in VASP, 2 runs (17 atoms): 190 to 199 s each on 32 vCPUs (AMD EPYC).", "r²SCAN relaxation of a wire, in VASP (17 atoms): 637 s on 32 vCPUs (Intel Xeon).", "r²SCAN single point of a wire, in VASP, 4 runs (17 atoms): 485 to 817 s each on 32 vCPUs (AMD EPYC, Intel Xeon).", "r²SCAN bands of a wire, in VASP (17 atoms): 768 s on 32 vCPUs (AMD EPYC).", "r²SCAN single point of a bulk crystal, in VASP, 2 runs (1 to 5 atoms): 51 to 537 s each on 16 vCPUs (AMD EPYC).", "PBEsol bands of a wire, in VASP (17 atoms): 395 s on 32 vCPUs (Intel Xeon).", "PBEsol single point of a bulk crystal, in VASP, 2 runs (1 to 5 atoms): 25 to 163 s each on 16 vCPUs (AMD EPYC).", "RPBE bands of a wire, in VASP (17 atoms): 313 s on 32 vCPUs (Intel Xeon).", "RPBE single point of a bulk crystal, in VASP, 2 runs (1 to 5 atoms): 23 to 246 s each on 16 vCPUs (Intel Xeon)."]}